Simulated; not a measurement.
{"formula": "Ba2LaAg5O6", "space_group": "C2/m", "property": "orbital make-up of the electronic states", "method": {"name": "r²SCAN, with Löwdin's projections of the states", "program": "our DFT code", "known_error": "In our tests on 61 crystals, our DFT code and VASP agreed within 0.05 eV on a centre and 1 point on a share nine times in ten, but another choice of orbitals often changes a share by 10 to 60% of itself, and typically moves a centre by 0.1 eV, or by 0.3 for an early metal's d and 0.7 for a metal's p."}, "notes": ["Our DFT code projects the states on free atoms' orbitals, made orthogonal by Löwdin's method, and our own script averages over energy, so counts and shares are approximate.", "A shell's centre is the mean energy of the middle 80% of its filled states, over all its element's atoms, and its marks are the means around their 10% and 90% points. Its count includes its share of the bonds, so a formally empty shell has one too.", "What a shell has below the lowest energy that is counted, as in the 2s bands of N, O and F, is left out, so its count can be short.", "Energies are from the valence-band top, and states are counted down to −12 eV, or −17 for Ba 5p. A shell may have gaps between its marks, so its centre is a mean and needn't be a level. Weight in a distant band can pull a mark far out, and the centre too.", "The shares of the highest filled and the lowest empty state are means over any states that are degenerate with them. Those within 0.3 eV can differ, since a flatter band nearby can outweigh that state.", "The empty d shell of Ba is projected on for the shares, and not for the counts.", "The d shells of Ba and La are wide enough to take in part of the neighbours' states, so their weight in the filled states can be too high.", "The f shell of La is empty in the free atom, so its count is mixed in from other states, and its weight in the filled states depends much on the projection.", "These states are calculated without spin–orbit coupling, which would split Ba 5p.", "The remaining notes are on the crystal's structure and ground state.", "r²SCAN puts Cu's and Ag's filled d levels too high, so such a compound's gap is typically 0.8 to 1.5 eV too narrow, and can close."], "caution": "Some of these results are doubtful; see the notes after them.", "structure": {"cell": {"a": 12.708, "b": 3.675, "c": 10.502, "beta": 103.43}, "sites": [["Ag", "2a", 0, 0, 0], ["Ag", "4i", 0.0208, 0, 0.7547], ["Ag", "4i", 0.3405, 0, 0.0597], ["Ba", "4i", 0.276, 0, 0.6986], ["La", "2d", 0, 0.5, 0.5], ["O", "4i", 0.1105, 0, 0.4394], ["O", "4i", 0.1548, 0, 0.1088], ["O", "4i", 0.3756, 0, 0.2887]], "relaxed_in": "r²SCAN", "starting_structure": "a calculated one from the Open Quantum Materials Database"}, "values": {"filled_shells": {"Ag 4d": {"electrons_per_atom": 9.8, "centre_eV": -3.06, "lower_mark_eV": -4.6, "upper_mark_eV": -1.1}, "Ba 5p": {"electrons_per_atom": 5.9, "centre_eV": -11.23, "lower_mark_eV": -11.5, "upper_mark_eV": -10.3}, "La 5d": {"electrons_per_atom": 1.3, "centre_eV": -2.45, "lower_mark_eV": -4.2, "upper_mark_eV": -1.1}, "La 4f": {"electrons_per_atom": 0.3, "centre_eV": -1.28, "lower_mark_eV": -3.5, "upper_mark_eV": -0.4}, "O 2p": {"electrons_per_atom": 5.1, "centre_eV": -1.97, "lower_mark_eV": -4.3, "upper_mark_eV": -0.5}}, "shares_within_0.3_eV_of_the_valence_band_top_percent": {"O 2p": 59, "Ag 4d": 32, "Ba 5d": 1, "La 4f": 1, "the rest": 6}, "shares_within_0.3_eV_of_the_conduction_band_bottom_percent": {"O 2p": 31, "Ag 4d": 11, "Ba 5d": 4, "La 5d": 1, "the rest": 53}, "shares_of_the_highest_filled_state_percent": {"O 2p": 58, "Ag 4d": 32, "La 4f": 1, "Ba 5d": 1, "the rest": 8}, "shares_of_the_lowest_empty_state_percent": {"O 2p": 27, "Ag 4d": 17, "La 5d": 1, "the rest": 55}}, "ground_state": {"method": "r²SCAN", "program": "our DFT code", "energy_above_hull_meV_per_atom": 91, "magnetic_order": "none"}, "notes_on_the_results": {"notes": ["The highest energy at which Ba 5p holds most of the states is −10.71 eV, and the next band begins 5.30 eV above that.", "The rest of the states lies in shells that aren't named, such as most elements' outer s, or in no orbital, as between the atoms. At the conduction-band bottom it is so large that the named shells are a poor description. Most metals' empty p shells aren't projected on, so their neighbours' counts and shares take in part of that weight."]}, "run_times": {"this_property": ["Our DFT code, r²SCAN single point with density of states, 2 runs (14 atoms, 147 k-points, 1,536-point k-mesh for the density of states): 53 to 56 s each on 16 vCPUs (AMD EPYC).", "Of these, the runs added for the analysis of the shells (methods run: r²SCAN) used 14 vCPU-minutes.", "Of these, the runs added for the analysis of the band edges (methods run: r²SCAN) used 15 vCPU-minutes.", "A calculation may also rest on runs that weren't added for it."]}}